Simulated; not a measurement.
{"step": "Ru(acac)* → Ru* + acac*", "abbreviations": {"acac": "acetylacetonate, C5H7O2"}, "face": "Ru(10-15)", "about": "Part of a network of reactions for the thermal atomic layer deposition of Ru on itself. The slab was cut from the crystal at rev-vdW-DF2's lattice (a = 2.711, c = 4.276 Å), and is 7.2 Å thick, with its lowest 50% of atoms held. It has narrow (0001) terraces, between steps of both close-packed sorts. In rev-vdW-DF2's tests of this slab with Cl, CO and an adatom, a finer k-mesh than the energies' moved an energy of adsorption by up to 0.01 eV (0.6%), a wider cell (where the site was the same) by 0.01 eV (0.6%), and more held layers by 0.13 eV (7.0%), where the percentages are of those energies' mean size.", "method": "Plane-wave PAW DFT in our DFT code. rev-vdW-DF2 made the structures and vibrations, from starts that learned potentials proposed, and r²SCAN+rVV10, optB88-vdW and RPBE are single points on those structures. optB88-vdW is close kin to rev-vdW-DF2, so their agreement shows little, and RPBE has no dispersion, so it binds large fragments too weakly. A star marks what is adsorbed. Each fragment is alone in its cell on a clean face, where a film that grows is crowded and rough. Energies are electronic, with no zero-point energy unless they say so. The slab is Ru80, with its lowest 40 atoms held, in a cell of 1.35 nm² by 25 Å, with a dipole correction. Its k-mesh is 2×2 shifted for structures and 3×3 for energies, which are extrapolated from a Gaussian smearing of 0.2 eV. Each energy had a search for lower electronic states. rev-vdW-DF2's also tested for a magnet, and the other methods have spin only where it found one. Wavenumbers are with the slab held still, so by the reduced mass the stretch of a bond to one of its atoms is too low, by up to about half where that atom is much the lighter. Reactants and products are each at their lowest found, and apart, from runs that aren't among those timed here. Atoms count as bonded within 1.22 times the sum of their covalent radii plus 0.1 Å, and hollows of different stacking aren't told apart.", "search": "The learned potential PET-MAD began 32 scans, and refined the lowest, which it also tried at 24 other places. Another learned potential climbed from 32 copies of the lowest tops. DFT tried 3 of the lowest paths, and a lower one may exist. Moves between sites and conformers are taken to be faster than the step. One calculator jumped between all these structures, which is the likely cause of any warning on its trajectory's energy.", "known_errors": ["Against 15 barriers of small molecules on Ru, Rh, Ir and NiAl, derived from measurements (three are those of functionals that match molecular beams, one of them RPBE), the mean absolute error was 0.41 eV (46% of the mean size) in rev-vdW-DF2, 0.50 (55%) in r²SCAN+rVV10, 0.35 (39%) in optB88-vdW and 0.16 (18%) in RPBE. On average rev-vdW-DF2 put the 7 from the gas 0.56 eV (77%) too low, the 5 splittings on the surface 0.29 eV (31%) too low and the 3 recombinations 0.28 eV (22%) too high. In rev-vdW-DF2, 29 differences between them of over 0.2 eV (0.87 on average) were 58% off, and 86% had the right sign. So rev-vdW-DF2 missed our pass mark (0.2 eV and 25%, with differences under 50% off and 85% right in sign). RPBE met it. Trends between faces are barely tested. No measured case had a halogen, a precursor or a large ligand, or was on Mo or a silicide.", "In all 26 whole reactions that were checked against tabulated enthalpies (of metal halides, carbonyls and RuO₄), all four methods put the way from the gaseous precursor to the film too far uphill, by a mean 1.6 to 1.9 eV a molecule (47% to 57% of the mean size). Their spread doesn't show this error, and how it's shared among the steps is unknown.", "A random 162 steps were searched again on PET-MAD alone, about three times as hard and from another seed. In rev-vdW-DF2 its top was over 0.1 eV lower (about 14% of a typical barrier) in 24, and that much higher in 11. Only 10 of the lower ones were converged saddles that lead to the products, and those were at most 0.5 eV lower.", "As a test of the program alone, VASP made r²SCAN+rVV10 single points on the same structures for 1099 steps of smaller fragments without spin. Its barriers differed from our DFT code's by a mean 0.004 eV (0.6% of their mean size), and by at most 0.03."], "outcome": "The top is a saddle that was converged on DFT's forces, with a negative curvature along its mode. DFT relaxations from its two sides gave the structures before and after it. Those could stop at 0.05 eV/Å, so either may be a shelf and no true minimum.", "top_above_the_reactants_eV": {"rev-vdW-DF2": 0.53, "r²SCAN+rVV10": 0.61, "optB88-vdW": 0.52, "RPBE": 0.48, "range": "0.13 eV, 24% of their mean size (0.09 eV without RPBE)"}, "reaction_energy_eV": {"rev-vdW-DF2": -0.09, "r²SCAN+rVV10": -0.06, "optB88-vdW": -0.09, "RPBE": -0.24, "range": "0.18 eV, 150% of their mean size (0.03 eV without RPBE)", "signs": "agree"}, "rates": {"about": "By transition-state theory, at kT/h over the highest in free energy of the top and the two sides, with no tunnelling, diffusion or count of equivalent paths. Where two fragments meet, a constant is per site, and is to be multiplied by both coverages. The adsorbate's atoms vibrate harmonically on a rigid slab, with imaginary modes and those under 50 cm⁻¹ raised to that, which understates the entropy of what is loosely bound.", "°C": [200, 300, 400], "forward": {"rev-vdW-DF2_zero_point_change_to_the_top_eV": -0.01, "rev-vdW-DF2_prefactor_over_the_top_at_300_°C_per_s": "2.7e+12", "log10_rate_constant_per_s": {"rev-vdW-DF2": [6.9, 7.9, 8.5], "r²SCAN+rVV10": [6.1, 7.2, 8.0], "optB88-vdW": [7.0, 8.0, 8.6], "RPBE": [7.4, 8.3, 8.9], "range": [1.3, 1.1, 0.9], "range_without_RPBE": [0.9, 0.8, 0.6]}}, "backward": {"rev-vdW-DF2_zero_point_change_to_the_top_eV": -0.01, "rev-vdW-DF2_prefactor_over_the_top_at_300_°C_per_s": "2.6e+12", "log10_rate_constant_per_s": {"rev-vdW-DF2": [5.8, 7.0, 7.8], "r²SCAN+rVV10": [5.4, 6.6, 7.5], "optB88-vdW": [6.0, 7.1, 7.9], "RPBE": [4.8, 6.1, 7.1], "range": [1.2, 1.0, 0.8], "range_without_RPBE": [0.6, 0.5, 0.4]}}}, "in_rev-vdW-DF2": {"apart": {"Ru(acac)*": "Ru to 5 Ru; O to 1 Ru (×2); C to 1 Ru (×2)", "Ru*": "Ru to 5 Ru", "acac*": "O to 1 Ru (×2); C to 1 Ru (×2)"}, "along_the_path": {"before": {"eV_against_the_top_on_the_structures_mesh": -0.5, "parting_Ru1–O7_Å": 2.12, "bonded": "Ru to 5 Ru; O to 1 Ru (×2); C to 1 Ru (×2)"}, "top": {"eV_against_the_top_on_the_structures_mesh": 0.0, "parting_Ru1–O7_Å": 2.85, "bonded": "Ru to 5 Ru; C to 1 Ru (×2); O to 1 Ru (×2)"}, "after": {"eV_against_the_top_on_the_structures_mesh": -0.02, "parting_Ru1–O7_Å": 3.12, "bonded": "Ru to 5 Ru; C to 1 Ru (×2); O to 2 Ru; O to 1 Ru"}}, "at_the_top": {"bonds_to_the_slab_Å": {"Ru1–Ru(s)": [2.5, 2.5, 2.55, 2.55, 2.71], "C6–Ru(s)": [2.21], "O7–Ru(s)": [2.13], "C8–Ru(s)": [2.25], "O15–Ru(s)": [2.04]}, "own_bonds_Å": {"C2–C6": 1.51, "C6–O7": 1.37, "C6–C8": 1.44, "C8–C10": 1.43, "C10–C11": 1.5, "C10–O15": 1.29}, "bader_charge_e": -0.84, "bader_charges_e": {"Ru1": 0.01, "C2": 0.02, "C6": 0.46, "O7": -1.01, "C8": -0.14, "C10": 0.74, "C11": 0.01, "O15": -1.09}, "work_function_eV": {"clean": 4.87, "with_it": 4.38}, "d_band_centre_of_the_bonded_atoms_when_clean_eV": -1.42, "largest_move_of_a_slab_atom_Å": 0.11, "wavenumbers_cm-1": "67i 59 86 110 120 128 129 170 191 197 236 260 306 337 361 383 487 499 571 622 802 820 888 965 988 993 1002 1108 1204 1243 1339 1344 1360 1402 1407 1413 1427 1447 2868 2914 2932 2974 3014 3038 3068", "structure_Å": "Ru1 0.00 0.00 0.58; C2 -2.08 -2.15 2.46; H3 -1.74 -1.68 3.40; H4 -2.44 -3.16 2.68; H5 -1.21 -2.23 1.78; C6 -3.17 -1.29 1.85; O7 -2.72 -0.06 1.43; C8 -4.53 -1.51 2.28; H9 -4.69 -2.44 2.83; C10 -5.64 -0.62 2.25; C11 -6.96 -1.05 2.83; H12 -6.97 -2.11 3.11; H13 -7.76 -0.85 2.10; H14 -7.17 -0.43 3.72; O15 -5.60 0.59 1.81; Ru(s) -0.29 1.39 -1.47; Ru(s) 0.02 -1.43 -1.47; Ru(s) -2.39 -0.25 -0.66; Ru(s) 1.91 1.53 -0.12; Ru(s) 2.19 -1.11 -0.12; Ru(s) -4.33 -1.91 0.07; Ru(s) -4.58 0.90 0.07"}}, "run_times": ["a search for a fragment's poses with the learned potential PET-MAD (95 atoms): 835 s on 16 vCPUs (AMD EPYC).", "a search for a step's saddles with the learned potential PET-MAD (95 atoms): 2,630 s on 16 vCPUs (Intel Xeon).", "rev-vdW-DF2 search for a saddle and its ends in our DFT code, with the learned potential PET-MAD choosing the steps, 2 runs (95 atoms): 1,154 to 1,552 s each on 16 vCPUs (AMD EPYC, Intel Xeon).", "rev-vdW-DF2 relaxation of a slab in our DFT code (80 atoms): 45 s on 16 vCPUs (AMD EPYC).", "rev-vdW-DF2 single point on a slab in our DFT code, with a search for lower electronic states, 3 runs (80 to 95 atoms): 31 to 730 s each on 16 vCPUs (AMD EPYC).", "r²SCAN+rVV10 single point on a slab in our DFT code, with a search for lower electronic states, 2 runs (80 to 95 atoms): 170 to 308 s each on 16 vCPUs (AMD EPYC).", "optB88-vdW single point on a slab in our DFT code, with a search for lower electronic states, 2 runs (80 to 95 atoms): 45 to 89 s each on 16 vCPUs (AMD EPYC).", "RPBE single point on a slab in our DFT code, with a search for lower electronic states, 2 runs (80 to 95 atoms): 39 to 57 s each on 16 vCPUs (AMD EPYC).", "searches for saddles and their ends with a learned potential, and not DFT (95 atoms): 36 s on one shared H100.", "rev-vdW-DF2 force constants of an adsorbate by finite differences in our DFT code, 3 runs (95 atoms): 676 to 992 s each on 16 vCPUs (AMD EPYC, Intel Xeon)."]}